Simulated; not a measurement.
{"formula": "Ag6ZnIn2", "space_group": "P4_2/mnm", "property": "relaxed structure and formation energy", "method": {"name": "r²SCAN", "program": "dft", "known_error": "On alloys and other crystals with few anions or none in our tests, it missed measured formation enthalpies by 0.05 eV per atom and volumes by 1.5% on average. Its competing phases and elements may have used any of our builds. Put on one zero, their energies agreed within 0.13 meV per atom in nine of ten, but about one magnetic run in fifty ended in another state."}, "notes": ["A learned potential took the relaxation's first steps, and DFT finished it. No distortion of lower symmetry was looked for, except any that an order of spins or orbitals brings, so the crystal may be unstable against one.", "The hull is built from a list of measured and predicted phases of these elements, in the same method. Most of those were relaxed by a learned potential and then loosely by DFT, which in a few left the potential's cell as it was.", "In our tests the cohesive energies of 22 transition metals missed by 0.4 eV per atom on average, and a compound carries its elements' errors in proportion.", "The states at the Fermi level are averaged over about 0.1 eV.", "A label such as Ag1 counts that element's sites, in the structure's order.", "The formation energy is relative to fcc Ag, hcp Zn and tetragonal In.", "Our list of phases has no other structure of this formula, so none was compared."], "structure": {"cell": {"a": 8.815, "c": 4.158}, "sites": [["Ag", "4f", 0.3437, 0.3437, 0], ["Ag", "8i", 0.0026, 0.3322, 0], ["Zn", "2a", 0, 0, 0], ["In", "4g", 0.3269, 0.6731, 0]], "relaxed_in": "r²SCAN", "before_relaxation": {"source": "a calculated one from the Alexandria database", "space_group": "P4_2/mnm", "cell": {"a": 8.916, "c": 4.203}, "sites": [["Ag", "4f", 0.3454, 0.3454, 0], ["Ag", "8i", 0.0034, 0.332, 0], ["Zn", "2a", 0, 0, 0], ["In", "4g", 0.3252, 0.6748, 0]]}}, "values": {"formation_energy_eV_per_atom": -0.027, "energy_above_hull_meV_per_atom": 27, "cohesive_energy_eV_per_atom": 2.64, "band_gap_eV": 0.0, "states_at_fermi_level_per_eV_per_atom": 0.26, "unenhanced_sommerfeld_coefficient_mJ_per_K2_per_mol_of_atoms": 0.62, "density_g_per_cm3": 9.69, "volume_Å3_per_atom": 17.95, "magnetic_order": "none", "dimensions_of_bonding": 3, "is_polar": false, "nearest_neighbours_Å": {"Ag–Zn": 2.85, "Ag–In": 2.9}, "neighbours": {"Ag1": "2 Zn at 2.85 Å, 4 In (2 at 2.91 and 2 at 2.97 Å) and 6 Ag (4 at 2.95 and 2 at 3.01 Å) [cuboctahedron]", "Ag2": "3 In (1 at 2.90 and 2 at 2.92 Å), 1 Zn at 2.93 Å and 8 Ag (6 at 2.95, 1 at 2.96 and 1 at 3.01 Å) [cuboctahedron]", "Zn": "8 Ag (4 at 2.85 and 4 at 2.93 Å) and 4 In at 3.00 Å [cuboctahedron]", "In": "10 Ag at 2.90 to 2.97 Å and 2 Zn at 3.00 Å [cuboctahedron]"}, "lowest_mixture_of_other_formulas": [{"formula": "Ag3In", "space_group": "Pmmn", "share_of_atoms": 0.737, "formation_energy_eV_per_atom": -0.054, "structure_is_by_analogy": true}, {"formula": "Ag6Zn7", "space_group": "R-3m", "share_of_atoms": 0.206, "formation_energy_eV_per_atom": -0.052, "structure_is_from": "Alexandria"}, {"formula": "AgIn2", "space_group": "Fm-3m", "share_of_atoms": 0.057, "formation_energy_eV_per_atom": -0.066, "structure_is_by_analogy": true}], "energy_above_that_mixture_meV_per_atom": 27}, "notes_on_the_results": {"notes": ["The AgIn₂ in the mixture lies 19 meV per atom below a measured form, which is in space group I4/mcm (COD 1509415).", "The relaxed crystal is itself among the listed phases, one from Alexandria.", "No lower state came from starting with parallel spins."]}, "run_times": {"relaxation_and_ground_state": ["The learned potential PET-MAD, first guess at the structure, which DFT may not use (18 atoms): 12 s on 4 vCPUs (AMD EPYC).", "r²SCAN single point, 5 runs (18 atoms): from 15 s (32 k-points, spin-polarised) to 31 s (256 k-points) on 4 vCPUs (AMD EPYC), summing to 2.0 min.", "r²SCAN relaxation (18 atoms, 108 k-points, 4 steps): 11 s on 16 vCPUs (AMD EPYC).", "r²SCAN single point with band energies (18 atoms, 160 k-points, bands at 96 k-points): 17 s on 16 vCPUs (AMD EPYC).", "Together these used 16 vCPU-minutes."]}}